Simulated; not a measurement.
{"material": "PtCoO₂ on ZnO(000-1)", "family": "contacts to zinc oxide and gallium oxide", "design": {"semiconductor": "ZnO", "face": "(000-1)", "contact": "PtCoO2"}, "name": "PtCoO₂ on ZnO(000-1)", "semiconductor": "ZnO", "semiconductor_face": "(000-1)", "contact": "PtCoO2", "contact_structure": "delafossite", "contact_space_group": "R-3m", "spin": "none, so any magnetic order is left out", "terminating_element": null, "segregated_element": null, "method": "Periodic cells of alternating semiconductor and contact, each with two interfaces and its own orientation of the contact, which takes the strain. The learned potential PET-MAD chose each cell's endings and arrangement. Our DFT code then relaxed all but the semiconductor's middle in r²SCAN (PAW, 480 eV). A barrier joins r²SCAN's Fermi level to the bulk's HSE06 band edges through the electrostatic potential in that middle, with spin–orbit coupling in the valence edge. It is the named face's, and the interface energy is the mean of that face's and the opposite one's. The interface energy is against the bulk semiconductor and the strained contact, whose strain energy is the learned potential's, at the chemical potentials given, which are in the middle of any range that is left free, and against the pure element for any added atoms. That with no reservoir has each cell at the potentials that favour it least, of those that the two crystals allow. A relaxation has settled once its forces are under 0.12 eV/Å and the next step promises under 0.03 eV, or once they are under 0.35 eV/Å and two steps have gained under 0.03 eV.", "check_against_measurements": {"summary": "This method failed its comparison with measurements on such contacts. Against published electron barriers of 28 contacts on ZnO and β-Ga₂O₃, it was 0.57 eV off (root mean square), and 0.28 eV too low on average. The difference between two contacts was 0.75 eV off, which is worse than the 0.25 eV of predicting none, as it makes barriers vary with the metal far more than measured ones do. Compounds and interface energies are unchecked. That comparison came before the search was made to favour stoichiometric faces, and a rerun of most of its cases was still worse than predicting none. The calculated gaps of ZnO and β-Ga₂O₃ are only 2.50 and 4.19 eV, against a measured 3.35 (as quoted in Allen's thesis, University of Canterbury, 2008) and 4.88 (as quoted by Mock et al., Physical Review B 96, 245205, 2017), so hole barriers are probably too low. So these values are this method's, and aren't known to be a real contact's.", "properties": {}}, "notes": ["on this polar face the barrier is rough, as the potential's slope in the semiconductor's middle is followed in a straight line to the face", "every interface is clean and at 0 K; the search lets the outer 3 to 4 Å of each crystal mix, which for a reactive metal can take up most or all of the contact, as that may be only 11 Å thick", "the search is short and can miss the lowest arrangement, and the barriers have no image lowering or band bending", "the k-mesh is shifted to leave out the zone's centre, so states at a band's very edge aren't sampled; a negative barrier means that the Fermi level lies in the band, and its size is rough", "VASP supplied the band edges' small steps from the k-mesh to the true extrema, and the spin–orbit shift", "the search could add or remove outer atoms, so the element that meets the contact needn't be the one that usually ends this face"], "caution": "Some of these results are doubtful; see the notes after them.", "electron_barrier_eV": 1.8, "hole_barrier_eV": 0.7, "hse06_band_gap_eV": 2.5, "interface_energy_J_per_m2": -0.14, "interface_energy_with_no_reservoir_J_per_m2": 1.68, "values_are": "means over the cells", "cells_without_a_result": 0, "barrier_standard_error_eV": 0.19, "barrier_standard_error_is": "from the 0.27 eV by which such a contact's cells usually scatter", "chemical_potentials_against_the_elements_eV": {"Zn": -2.55, "O": -0.72, "Pt": -1.44, "Co": -1.44}, "cells": [{"contact_face": "(0001)", "contact_strains_percent": [-0.6, -0.6], "area_angstrom2": 27.3, "formula": "Co12O48Pt8Zn25", "electron_barrier_eV": 1.79, "hole_barrier_eV": 0.71, "interface_energy_J_per_m2": -0.28, "rough_electron_barrier_at_the_opposite_face_eV": 1.33, "k_mesh": [6, 6, 1], "largest_force_eV_per_angstrom": 0.047, "relaxation_settled": true, "thickest_mixed_layer_angstrom": 0.0, "contact_atoms": 44, "contact_atoms_over_3.6_angstrom_from_the_semiconductors": 28, "structure_from_the_learned_potential": {"lattice_angstrom": [[4.858, 2.805, 0.0], [-4.858, 2.805, 0.0], [-4.04, -0.496, 37.825]], "species": ["O", "O", "O", "O", "Co", "Co", "Co", "Co", "O", "O", "O", "O", "Zn", "Zn", "Zn", "O", "O", "O", "Zn", "Zn", "Zn", "O", "O", "O", "Zn", "Zn", "Zn", "O", "O", "O", "Zn", "Zn", "Zn", "O", "O", "O", "Zn", "Zn", "Zn", "O", "O", "O", "Zn", "Zn", "Zn", "O", "O", "O", "Zn", "Zn", "Zn", "O", "O", "O", "Zn", "Zn", "Zn", "O", "O", "O", "Zn", "O", "O", "O", "O", "Co", "Co", "Co", "Co", "O", "O", "O", "O", "Pt", "Pt", "Pt", "Pt", "O", "O", "O", "O", "Co", "Co", "Co", "Co", "O", "O", "O", "O", "Pt", "Pt", "Pt", "Pt"], "cartesian_positions_angstrom": [[1.619, 4.687, -14.609], [1.618, 1.889, -14.607], [-0.816, 3.28, -14.607], [4.055, 3.281, -14.608], [-1.616, 1.873, -13.636], [-4.043, 3.293, -13.636], [0.799, 3.287, -13.637], [-1.62, 4.688, -13.635], [-0.005, 4.738, -12.663], [-2.381, 3.266, -12.663], [2.39, 3.256, -12.663], [0.002, 1.884, -12.65], [-0.001, 5.608, -10.771], [1.635, 2.823, -10.772], [-1.629, 2.829, -10.771], [-1.592, 0.965, -10.115], [1.593, 0.962, -10.114], [0.004, 3.723, -10.113], [-1.611, 0.947, -8.143], [1.615, 0.947, -8.142], [0.002, 3.74, -8.142], [-1.622, 2.817, -7.512], [1.627, 2.817, -7.511], [0.002, 5.613, -7.512], [-1.62, 2.809, -5.535], [0.0, 0.002, -5.535], [1.621, 2.809, -5.534], [1.619, 0.94, -4.91], [-1.618, 0.94, -4.91], [0.0, 3.743, -4.91], [1.619, 0.935, -2.929], [-1.619, 0.935, -2.929], [0.0, 3.74, -2.929], [-1.619, 2.805, -2.296], [0.0, 0.0, -2.296], [1.619, 2.805, -2.296], [-1.619, 2.805, -0.316], [0.0, 0.0, -0.316], [1.619, 2.805, -0.316], [1.619, 0.935, 0.316], [-1.619, 0.935, 0.316], [0.0, 3.74, 0.316], [1.619, 0.935, 2.296], [-1.619, 0.935, 2.296], [0.0, 3.74, 2.296], [-1.619, 2.805, 2.929], [0.0, 0.0, 2.929], [1.619, 2.805, 2.929], [-1.622, 2.799, 4.945], [-0.004, -0.006, 4.951], [1.616, 2.799, 4.919], [1.618, 0.945, 5.492], [-1.636, 0.924, 5.492], [0.009, 3.726, 5.494], [-3.242, 3.668, 7.528], [-1.572, 0.958, 7.528], [-0.058, 3.759, 7.532], [-0.005, 5.601, 7.941], [-1.624, 2.796, 7.968], [1.615, 2.795, 8.124], [1.628, 2.785, 9.956], [0.847, 4.13, 11.318], [0.848, 1.437, 11.318], [3.18, 2.785, 11.318], [-1.614, 2.784, 11.397], [0.006, 5.589, 12.241], [-0.002, 2.784, 12.319], [-2.418, 4.179, 12.32], [-2.419, 1.389, 12.32], [-3.256, 2.786, 13.272], [-0.792, 1.363, 13.272], [-0.791, 4.207, 13.272], [1.626, 2.786, 13.305], [-0.801, 1.376, 15.265], [-3.241, 2.784, 15.265], [1.624, 2.784, 15.28], [-0.801, 4.193, 15.266], [-0.803, 1.386, 17.277], [-3.23, 2.787, 17.276], [1.626, 2.787, 17.286], [-0.803, 4.188, 17.277], [0.816, 1.385, 18.248], [-1.613, 2.787, 18.246], [3.246, 2.787, 18.248], [0.816, 4.19, 18.248], [-2.421, 4.191, 19.216], [0.007, 2.789, 19.217], [0.008, 5.593, 19.216], [2.437, 4.191, 19.217], [2.436, 4.194, 21.224], [0.003, 5.59, 21.224], [0.01, 2.786, 21.224], [-2.422, 4.19, 21.225]]}, "structure_relaxed_in_r2scan": {"lattice_angstrom": [[4.858, 2.805, 0.0], [-4.858, 2.805, 0.0], [-4.041, -0.499, 37.857]], "species": ["O", "O", "O", "O", "Co", "Co", "Co", "Co", "O", "O", "O", "O", "Zn", "Zn", "Zn", "O", "O", "O", "Zn", "Zn", "Zn", "O", "O", "O", "Zn", "Zn", "Zn", "O", "O", "O", "Zn", "Zn", "Zn", "O", "O", "O", "Zn", "Zn", "Zn", "O", "O", "O", "Zn", "Zn", "Zn", "O", "O", "O", "Zn", "Zn", "Zn", "O", "O", "O", "Zn", "Zn", "Zn", "O", "O", "O", "Zn", "O", "O", "O", "O", "Co", "Co", "Co", "Co", "O", "O", "O", "O", "Pt", "Pt", "Pt", "Pt", "O", "O", "O", "O", "Co", "Co", "Co", "Co", "O", "O", "O", "O", "Pt", "Pt", "Pt", "Pt"], "cartesian_positions_angstrom": [[1.619, 4.688, -14.625], [1.619, 1.887, -14.625], [-0.813, 3.282, -14.625], [4.053, 3.284, -14.625], [-1.615, 1.875, -13.647], [-4.043, 3.292, -13.646], [0.801, 3.286, -13.646], [-1.619, 4.688, -13.646], [-0.004, 4.733, -12.669], [-2.386, 3.266, -12.669], [2.392, 3.258, -12.67], [0.0, 1.883, -12.661], [-0.003, 5.602, -10.758], [1.639, 2.821, -10.759], [-1.632, 2.828, -10.759], [-1.592, 0.963, -10.11], [1.592, 0.96, -10.11], [0.003, 3.719, -10.11], [-1.611, 0.947, -8.136], [1.613, 0.946, -8.136], [0.002, 3.739, -8.136], [-1.624, 2.816, -7.508], [1.626, 2.816, -7.508], [0.001, 5.61, -7.508], [-1.62, 2.81, -5.532], [0.0, 0.002, -5.533], [1.621, 2.81, -5.532], [1.619, 0.94, -4.905], [-1.618, 0.94, -4.905], [0.0, 3.743, -4.905], [1.619, 0.935, -2.929], [-1.619, 0.935, -2.929], [0.0, 3.74, -2.929], [-1.619, 2.805, -2.296], [0.0, 0.0, -2.296], [1.619, 2.805, -2.296], [-1.619, 2.805, -0.316], [0.0, 0.0, -0.316], [1.619, 2.805, -0.316], [1.619, 0.935, 0.316], [-1.619, 0.935, 0.316], [0.0, 3.74, 0.316], [1.619, 0.935, 2.296], [-1.619, 0.935, 2.296], [0.0, 3.74, 2.296], [-1.619, 2.805, 2.929], [0.0, 0.0, 2.929], [1.619, 2.805, 2.929], [-1.621, 2.801, 4.925], [-0.002, -0.005, 4.926], [1.617, 2.801, 4.904], [1.618, 0.943, 5.5], [-1.632, 0.924, 5.5], [0.009, 3.728, 5.501], [-3.243, 3.673, 7.52], [-1.572, 0.956, 7.521], [-0.052, 3.762, 7.524], [-0.004, 5.603, 7.964], [-1.622, 2.798, 7.962], [1.617, 2.796, 8.107], [1.625, 2.785, 9.964], [0.845, 4.135, 11.307], [0.846, 1.436, 11.306], [3.183, 2.786, 11.306], [-1.614, 2.785, 11.398], [0.005, 5.59, 12.238], [-0.002, 2.785, 12.315], [-2.421, 4.182, 12.315], [-2.421, 1.389, 12.315], [-3.258, 2.785, 13.271], [-0.792, 1.361, 13.271], [-0.792, 4.209, 13.271], [1.624, 2.785, 13.301], [-0.8, 1.376, 15.266], [-3.241, 2.786, 15.266], [1.624, 2.786, 15.28], [-0.8, 4.195, 15.266], [-0.804, 1.385, 17.279], [-3.231, 2.786, 17.279], [1.626, 2.786, 17.287], [-0.804, 4.187, 17.279], [0.816, 1.384, 18.255], [-1.613, 2.786, 18.254], [3.245, 2.786, 18.255], [0.816, 4.188, 18.255], [-2.423, 4.188, 19.228], [0.006, 2.786, 19.228], [0.006, 5.591, 19.227], [2.436, 4.188, 19.228], [2.436, 4.191, 21.241], [0.005, 5.59, 21.241], [0.009, 2.785, 21.241], [-2.422, 4.188, 21.242]]}}, {"contact_face": "(0001)", "contact_strains_percent": [1.2, 1.2], "area_angstrom2": 63.6, "formula": "Co27O117Pt18Zn64", "electron_barrier_eV": 1.81, "hole_barrier_eV": 0.69, "interface_energy_J_per_m2": 0.01, "rough_electron_barrier_at_the_opposite_face_eV": 1.23, "k_mesh": [4, 4, 1], "largest_force_eV_per_angstrom": 0.06, "relaxation_settled": true, "thickest_mixed_layer_angstrom": 0.0, "contact_atoms": 98, "contact_atoms_over_3.6_angstrom_from_the_semiconductors": 60, "structure_from_the_learned_potential": {"lattice_angstrom": [[6.478, 5.61, 0.0], [-8.097, 2.805, 0.0], [1.664, 0.221, 39.675]], "species": ["O", "O", "O", "O", "O", "O", "O", "O", "O", "Co", "Co", "Co", "Co", "Co", "Co", "Co", "Co", "Co", "O", "O", "O", "O", "O", "O", "O", "O", "O", "Zn", "Zn", "Zn", "Zn", "Zn", "Zn", "Zn", "O", "O", "O", "O", "O", "O", "O", "Zn", "Zn", "Zn", "Zn", "Zn", "Zn", "Zn", "O", "O", "O", "O", "O", "O", "O", "Zn", "Zn", "Zn", "Zn", "Zn", "Zn", "Zn", "O", "O", "O", "O", "O", "O", "O", "Zn", "Zn", "Zn", "Zn", "Zn", "Zn", "Zn", "O", "O", "O", "O", "O", "O", "O", "Zn", "Zn", "Zn", "Zn", "Zn", "Zn", "Zn", "O", "O", "O", "O", "O", "O", "O", "Zn", "Zn", "Zn", "Zn", "Zn", "Zn", "Zn", "O", "O", "O", "O", "O", "O", "O", "Zn", "Zn", "Zn", "Zn", "Zn", "Zn", "Zn", "O", "O", "O", "O", "O", "O", "O", "Zn", "Zn", "Zn", "O", "O", "O", "O", "O", "O", "O", "Zn", "Zn", "Zn", "Zn", "Zn", "O", "O", "Zn", "Zn", "O", "Zn", "O", "Zn", "O", "O", "O", "Zn", "Zn", "Zn", "O", "O", "O", "O", "O", "O", "O", "O", "O", "Co", "Co", "Co", "Co", "Co", "Co", "Co", "Co", "Co", "O", "O", "O", "O", "O", "O", "O", "O", "O", "Pt", "Pt", "Pt", "Pt", "Pt", "Pt", "Pt", "Pt", "Pt", "O", "O", "O", "O", "O", "O", "O", "O", "O", "Co", "Co", "Co", "Co", "Co", "Co", "Co", "Co", "Co", "O", "O", "O", "O", "O", "O", "O", "O", "O", "Pt", "Pt", "Pt", "Pt", "Pt", "Pt", "Pt", "Pt", "Pt"], "cartesian_positions_angstrom": [[-2.686, 2.219, -14.58], [0.009, 1.243, -14.58], [4.294, 5.008, -14.58], [-3.236, 5.007, -14.564], [-5.399, 3.13, -14.564], [2.154, 3.136, -14.564], [1.605, 5.958, -14.564], [-0.518, 4.071, -14.564], [-1.091, 6.854, -14.563], [3.238, 6.275, -13.634], [-1.061, 2.499, -13.634], [5.916, 5.306, -13.634], [-3.775, 3.455, -13.616], [1.624, 1.568, -13.615], [3.767, 3.447, -13.616], [0.523, 7.19, -13.606], [-1.616, 5.301, -13.606], [1.09, 4.392, -13.606], [-1.62, 0.955, -12.716], [0.001, 5.628, -12.662], [2.717, 4.744, -12.655], [-4.856, 4.694, -12.648], [-7.069, 2.813, -12.655], [-2.124, 3.719, -12.655], [0.602, 2.812, -12.651], [-4.339, 1.948, -12.651], [-2.739, 6.517, -12.651], [-4.832, 2.794, -10.791], [1.589, 2.812, -10.793], [-3.228, 5.655, -10.794], [-1.66, 2.841, -10.777], [3.245, 5.575, -10.775], [-8.052, 2.845, -10.775], [0.002, 5.624, -10.675], [-1.616, 0.949, -10.123], [-3.266, 3.792, -10.123], [-6.427, 3.76, -10.123], [3.223, 3.71, -10.123], [1.646, 6.529, -10.1], [-1.605, 6.594, -10.1], [-0.036, 3.747, -10.1], [-3.245, 3.758, -8.15], [-6.462, 3.751, -8.15], [3.237, 3.736, -8.15], [-1.617, 0.943, -8.145], [1.632, 6.547, -8.128], [-0.008, 3.742, -8.129], [-1.618, 6.565, -8.129], [-1.633, 2.812, -7.513], [0.009, 0.024, -7.514], [3.251, 5.606, -7.513], [0.002, 5.619, -7.51], [1.617, 2.813, -7.51], [-4.852, 2.81, -7.51], [-3.235, 5.624, -7.51], [-4.857, 2.808, -5.533], [-3.239, 5.614, -5.533], [-1.624, 2.808, -5.535], [0.0, 5.613, -5.532], [0.002, 0.008, -5.535], [1.619, 2.808, -5.533], [3.242, 5.61, -5.535], [-6.475, 3.744, -4.908], [3.238, 3.742, -4.908], [-3.239, 3.746, -4.908], [-1.618, 6.552, -4.91], [-1.619, 0.939, -4.91], [-0.002, 3.743, -4.91], [1.622, 6.547, -4.91], [-6.478, 3.74, -2.929], [3.239, 3.74, -2.929], [-3.239, 3.74, -2.929], [-1.619, 6.545, -2.929], [-1.619, 0.935, -2.929], [0.0, 3.74, -2.929], [1.619, 6.545, -2.929], [-4.858, 2.805, -2.296], [-3.239, 5.61, -2.296], [-1.619, 2.805, -2.296], [0.0, 5.61, -2.296], [0.0, 0.0, -2.296], [1.619, 2.805, -2.296], [3.239, 5.61, -2.296], [-4.858, 2.805, -0.316], [-3.239, 5.61, -0.316], [-1.619, 2.805, -0.316], [0.0, 5.61, -0.316], [0.0, 0.0, -0.316], [1.619, 2.805, -0.316], [3.239, 5.61, -0.316], [-6.478, 3.74, 0.316], [3.239, 3.74, 0.316], [-3.239, 3.74, 0.316], [-1.619, 6.545, 0.316], [-1.619, 0.935, 0.316], [0.0, 3.74, 0.316], [1.619, 6.545, 0.316], [-6.478, 3.74, 2.296], [3.239, 3.74, 2.296], [-3.239, 3.74, 2.296], [-1.619, 6.545, 2.296], [-1.619, 0.935, 2.296], [0.0, 3.74, 2.296], [1.619, 6.545, 2.296], [-4.858, 2.805, 2.929], [-3.239, 5.61, 2.929], [-1.619, 2.805, 2.929], [0.0, 5.61, 2.929], [0.0, 0.0, 2.929], [1.619, 2.805, 2.929], [3.239, 5.61, 2.929], [-4.863, 2.778, 4.925], [-3.221, 5.608, 4.927], [-1.62, 2.773, 4.934], [-0.003, 5.602, 4.946], [-0.022, 0.001, 4.935], [1.603, 2.809, 4.926], [3.257, 5.614, 4.934], [-6.479, 3.734, 5.467], [3.24, 3.732, 5.467], [-3.243, 3.73, 5.468], [-1.616, 6.552, 5.516], [-1.62, 0.928, 5.574], [-0.018, 3.729, 5.515], [1.629, 6.526, 5.512], [-0.078, 3.72, 7.549], [-6.475, 3.727, 7.463], [3.238, 3.722, 7.464], [1.604, 2.799, 7.977], [0.002, 5.595, 8.016], [-1.687, 2.805, 8.112], [-4.861, 2.773, 7.982], [-3.227, 5.602, 7.975], [3.256, 5.532, 8.113], [0.046, 0.036, 8.11], [1.659, 6.467, 7.544], [-3.245, 3.724, 7.464], [-1.62, 0.92, 7.664], [-1.585, 6.597, 7.554], [1.512, 2.845, 9.97], [-3.403, 3.806, 10.599], [1.662, 6.441, 10.382], [-4.863, 2.657, 9.974], [3.292, 5.46, 10.288], [-1.62, 0.916, 10.423], [-3.132, 5.649, 9.97], [-1.569, 6.605, 10.351], [0.084, 0.092, 10.287], [3.244, 3.537, 10.596], [-6.323, 3.816, 10.602], [-0.096, 3.724, 10.364], [0.002, 5.589, 10.15], [-1.76, 2.803, 10.288], [3.245, 1.846, 11.817], [-0.501, 3.973, 13.35], [1.666, 5.843, 13.349], [-1.037, 6.783, 13.348], [1.148, 8.697, 13.331], [-3.249, 4.912, 13.335], [3.821, 7.719, 13.366], [6.525, 6.777, 13.367], [4.359, 4.906, 13.367], [2.232, 2.989, 13.333], [-1.571, 5.225, 14.218], [0.584, 7.086, 14.216], [1.117, 4.29, 14.217], [-1.035, 2.418, 14.236], [-3.725, 3.345, 14.273], [5.981, 5.219, 14.236], [3.281, 6.157, 14.235], [1.652, 1.474, 14.278], [3.825, 3.364, 14.28], [0.044, 5.533, 15.186], [-2.106, 3.671, 15.217], [2.199, 7.401, 15.216], [-0.494, 8.326, 15.217], [0.583, 2.734, 15.217], [4.902, 6.468, 15.215], [-2.648, 6.467, 15.219], [2.732, 4.603, 15.217], [-4.814, 4.597, 15.249], [-4.816, 4.597, 17.213], [0.581, 2.73, 17.194], [-0.498, 8.331, 17.194], [-2.114, 3.666, 17.194], [4.899, 6.467, 17.192], [-2.656, 6.467, 17.196], [2.199, 7.401, 17.194], [2.735, 4.6, 17.195], [0.042, 5.532, 17.181], [-4.814, 4.599, 19.217], [0.584, 2.73, 19.204], [-0.496, 8.339, 19.204], [-2.117, 3.665, 19.205], [4.9, 6.469, 19.203], [-2.657, 6.469, 19.206], [2.202, 7.404, 19.206], [2.742, 4.599, 19.206], [0.044, 5.534, 19.194], [-3.195, 4.91, 20.161], [2.202, 3.041, 20.16], [1.122, 8.649, 20.16], [-0.497, 3.976, 20.153], [6.52, 6.781, 20.153], [-1.037, 6.78, 20.154], [3.821, 7.716, 20.156], [4.36, 4.911, 20.156], [1.662, 5.846, 20.155], [-1.574, 5.224, 21.11], [3.823, 3.354, 21.113], [-3.734, 3.352, 21.113], [1.122, 4.29, 21.11], [1.661, 1.482, 21.108], [0.582, 7.091, 21.11], [-1.035, 2.42, 21.105], [5.982, 5.224, 21.105], [3.282, 6.159, 21.11], [1.665, 1.472, 23.109], [-1.03, 2.427, 23.108], [5.969, 5.225, 23.108], [-3.734, 3.351, 23.119], [3.274, 6.166, 23.118], [3.819, 3.353, 23.119], [0.578, 7.083, 23.118], [1.131, 4.29, 23.117], [-1.575, 5.226, 23.117]]}, "structure_relaxed_in_r2scan": {"lattice_angstrom": [[6.478, 5.61, 0.0], [-8.097, 2.805, 0.0], [1.666, 0.219, 39.709]], "species": ["O", "O", "O", "O", "O", "O", "O", "O", "O", "Co", "Co", "Co", "Co", "Co", "Co", "Co", "Co", "Co", "O", "O", "O", "O", "O", "O", "O", "O", "O", "Zn", "Zn", "Zn", "Zn", "Zn", "Zn", "Zn", "O", "O", "O", "O", "O", "O", "O", "Zn", "Zn", "Zn", "Zn", "Zn", "Zn", "Zn", "O", "O", "O", "O", "O", "O", "O", "Zn", "Zn", "Zn", "Zn", "Zn", "Zn", "Zn", "O", "O", "O", "O", "O", "O", "O", "Zn", "Zn", "Zn", "Zn", "Zn", "Zn", "Zn", "O", "O", "O", "O", "O", "O", "O", "Zn", "Zn", "Zn", "Zn", "Zn", "Zn", "Zn", "O", "O", "O", "O", "O", "O", "O", "Zn", "Zn", "Zn", "Zn", "Zn", "Zn", "Zn", "O", "O", "O", "O", "O", "O", "O", "Zn", "Zn", "Zn", "Zn", "Zn", "Zn", "Zn", "O", "O", "O", "O", "O", "O", "O", "Zn", "Zn", "Zn", "O", "O", "O", "O", "O", "O", "O", "Zn", "Zn", "Zn", "Zn", "Zn", "O", "O", "Zn", "Zn", "O", "Zn", "O", "Zn", "O", "O", "O", "Zn", "Zn", "Zn", "O", "O", "O", "O", "O", "O", "O", "O", "O", "Co", "Co", "Co", "Co", "Co", "Co", "Co", "Co", "Co", "O", "O", "O", "O", "O", "O", "O", "O", "O", "Pt", "Pt", "Pt", "Pt", "Pt", "Pt", "Pt", "Pt", "Pt", "O", "O", "O", "O", "O", "O", "O", "O", "O", "Co", "Co", "Co", "Co", "Co", "Co", "Co", "Co", "Co", "O", "O", "O", "O", "O", "O", "O", "O", "O", "Pt", "Pt", "Pt", "Pt", "Pt", "Pt", "Pt", "Pt", "Pt"], "cartesian_positions_angstrom": [[-2.688, 2.216, -14.597], [0.007, 1.246, -14.596], [4.298, 5.007, -14.597], [-3.236, 5.005, -14.585], [-5.4, 3.131, -14.583], [2.156, 3.137, -14.584], [1.606, 5.957, -14.579], [-0.518, 4.071, -14.58], [-1.089, 6.854, -14.58], [3.241, 6.273, -13.646], [-1.062, 2.499, -13.646], [5.918, 5.307, -13.646], [-3.775, 3.454, -13.629], [1.625, 1.57, -13.629], [3.77, 3.445, -13.629], [0.525, 7.192, -13.616], [-1.617, 5.3, -13.617], [1.092, 4.391, -13.616], [-1.62, 0.954, -12.727], [-0.001, 5.627, -12.664], [2.718, 4.74, -12.663], [-4.858, 4.693, -12.659], [-7.069, 2.815, -12.663], [-2.128, 3.717, -12.664], [0.596, 2.809, -12.66], [-4.335, 1.944, -12.659], [-2.74, 6.52, -12.66], [-4.834, 2.788, -10.774], [1.586, 2.81, -10.775], [-3.225, 5.654, -10.776], [-1.663, 2.839, -10.754], [3.243, 5.57, -10.753], [-8.052, 2.843, -10.753], [0.002, 5.621, -10.661], [-1.617, 0.946, -10.123], [-3.267, 3.79, -10.12], [-6.427, 3.758, -10.12], [3.222, 3.705, -10.12], [1.648, 6.526, -10.096], [-1.606, 6.593, -10.096], [-0.037, 3.742, -10.096], [-3.247, 3.758, -8.14], [-6.462, 3.751, -8.139], [3.236, 3.733, -8.14], [-1.618, 0.942, -8.138], [1.632, 6.546, -8.116], [-0.01, 3.74, -8.116], [-1.619, 6.565, -8.116], [-1.635, 2.811, -7.512], [0.009, 0.023, -7.512], [3.25, 5.603, -7.512], [0.001, 5.617, -7.509], [1.615, 2.811, -7.507], [-4.853, 2.808, -7.507], [-3.236, 5.622, -7.507], [-4.856, 2.809, -5.528], [-3.238, 5.615, -5.528], [-1.624, 2.808, -5.531], [0.001, 5.614, -5.527], [0.003, 0.009, -5.531], [1.619, 2.809, -5.528], [3.243, 5.61, -5.531], [-6.475, 3.744, -4.906], [3.238, 3.742, -4.906], [-3.239, 3.746, -4.906], [-1.618, 6.553, -4.909], [-1.619, 0.939, -4.908], [-0.003, 3.743, -4.909], [1.623, 6.547, -4.909], [-6.478, 3.74, -2.929], [3.239, 3.74, -2.929], [-3.239, 3.74, -2.929], [-1.619, 6.545, -2.929], [-1.619, 0.935, -2.929], [0.0, 3.74, -2.929], [1.619, 6.545, -2.929], [-4.858, 2.805, -2.296], [-3.239, 5.61, -2.296], [-1.619, 2.805, -2.296], [0.0, 5.61, -2.296], [0.0, 0.0, -2.296], [1.619, 2.805, -2.296], [3.239, 5.61, -2.296], [-4.858, 2.805, -0.316], [-3.239, 5.61, -0.316], [-1.619, 2.805, -0.316], [0.0, 5.61, -0.316], [0.0, 0.0, -0.316], [1.619, 2.805, -0.316], [3.239, 5.61, -0.316], [-6.478, 3.74, 0.316], [3.239, 3.74, 0.316], [-3.239, 3.74, 0.316], [-1.619, 6.545, 0.316], [-1.619, 0.935, 0.316], [0.0, 3.74, 0.316], [1.619, 6.545, 0.316], [-6.478, 3.74, 2.296], [3.239, 3.74, 2.296], [-3.239, 3.74, 2.296], [-1.619, 6.545, 2.296], [-1.619, 0.935, 2.296], [0.0, 3.74, 2.296], [1.619, 6.545, 2.296], [-4.858, 2.805, 2.929], [-3.239, 5.61, 2.929], [-1.619, 2.805, 2.929], [0.0, 5.61, 2.929], [0.0, 0.0, 2.929], [1.619, 2.805, 2.929], [3.239, 5.61, 2.929], [-4.863, 2.781, 4.91], [-3.222, 5.607, 4.911], [-1.619, 2.774, 4.915], [-0.001, 5.602, 4.92], [-0.021, 0.004, 4.915], [1.606, 2.81, 4.911], [3.259, 5.614, 4.915], [-6.48, 3.735, 5.478], [3.241, 3.734, 5.478], [-3.24, 3.729, 5.478], [-1.613, 6.553, 5.517], [-1.619, 0.928, 5.581], [-0.017, 3.73, 5.517], [1.629, 6.523, 5.515], [-0.072, 3.725, 7.529], [-6.484, 3.726, 7.461], [3.24, 3.73, 7.463], [1.605, 2.801, 7.985], [0.0, 5.596, 8.048], [-1.676, 2.804, 8.132], [-4.861, 2.774, 7.981], [-3.224, 5.602, 7.982], [3.255, 5.54, 8.132], [0.04, 0.028, 8.133], [1.657, 6.467, 7.524], [-3.234, 3.722, 7.461], [-1.619, 0.92, 7.641], [-1.583, 6.594, 7.529], [1.514, 2.856, 9.967], [-3.394, 3.8, 10.585], [1.66, 6.452, 10.425], [-4.866, 2.66, 9.956], [3.291, 5.481, 10.281], [-1.616, 0.916, 10.488], [-3.13, 5.65, 9.965], [-1.576, 6.597, 10.424], [0.077, 0.081, 10.289], [3.246, 3.55, 10.584], [-6.331, 3.814, 10.591], [-0.086, 3.728, 10.424], [0.001, 5.596, 10.154], [-1.742, 2.802, 10.282], [3.246, 1.838, 11.828], [-0.504, 3.977, 13.339], [1.662, 5.842, 13.337], [-1.037, 6.784, 13.339], [1.145, 8.698, 13.316], [-3.252, 4.913, 13.319], [3.818, 7.721, 13.353], [6.522, 6.779, 13.354], [4.356, 4.907, 13.354], [2.229, 2.993, 13.318], [-1.576, 5.227, 14.212], [0.582, 7.087, 14.211], [1.112, 4.29, 14.212], [-1.04, 2.416, 14.228], [-3.73, 3.348, 14.275], [5.976, 5.222, 14.228], [3.28, 6.159, 14.228], [1.649, 1.476, 14.279], [3.82, 3.364, 14.281], [0.042, 5.534, 15.19], [-2.11, 3.674, 15.214], [2.195, 7.4, 15.214], [-0.495, 8.325, 15.215], [0.579, 2.736, 15.215], [4.899, 6.469, 15.216], [-2.65, 6.467, 15.217], [2.726, 4.604, 15.215], [-4.818, 4.599, 15.242], [-4.816, 4.598, 17.216], [0.58, 2.732, 17.2], [-0.496, 8.332, 17.2], [-2.114, 3.668, 17.2], [4.9, 6.469, 17.2], [-2.654, 6.469, 17.202], [2.2, 7.401, 17.201], [2.735, 4.603, 17.201], [0.043, 5.533, 17.189], [-4.815, 4.599, 19.226], [0.584, 2.73, 19.214], [-0.496, 8.338, 19.214], [-2.117, 3.664, 19.214], [4.9, 6.469, 19.213], [-2.657, 6.469, 19.216], [2.202, 7.403, 19.216], [2.742, 4.6, 19.216], [0.044, 5.534, 19.207], [-3.195, 4.911, 20.171], [2.202, 3.042, 20.17], [1.123, 8.649, 20.17], [-0.497, 3.976, 20.165], [6.521, 6.78, 20.164], [-1.036, 6.78, 20.165], [3.821, 7.716, 20.167], [4.361, 4.911, 20.168], [1.663, 5.845, 20.168], [-1.574, 5.223, 21.12], [3.822, 3.354, 21.123], [-3.735, 3.352, 21.123], [1.122, 4.288, 21.121], [1.662, 1.481, 21.118], [0.582, 7.09, 21.121], [-1.035, 2.418, 21.116], [5.982, 5.222, 21.116], [3.282, 6.158, 21.123], [1.666, 1.472, 23.127], [-1.028, 2.426, 23.126], [5.974, 5.226, 23.126], [-3.735, 3.351, 23.135], [3.277, 6.166, 23.137], [3.822, 3.355, 23.135], [0.58, 7.08, 23.136], [1.134, 4.289, 23.136], [-1.572, 5.223, 23.133]]}}], "notes_on_the_results": {"notes": ["at hole barriers under 0.90 eV the Fermi level is inside r²SCAN's own valence band, whose holes may hold the barrier up", "a negative interface energy may mean that the two crystals gain by reacting, or may come from where a free chemical potential was put in its range. The barrier is that of the arrangements found, and another search could give a different one", "the search could add or remove atoms at the chemical potentials given, as if from a reservoir, and the interface energy includes what that gained; had the two crystals been their only source, with pure elements left over, the same cells would give 1.68 J/m², or less if those elements reacted in turn"]}, "run_times": ["structure search with the learned potential PET-MAD, 2 runs (93 to 226 atoms): 402 to 852 s each on 16 vCPUs (AMD EPYC, Intel Xeon).", "r²SCAN relaxation in our DFT code, 2 runs (93 to 226 atoms): 113 to 252 s each on 16 vCPUs (AMD EPYC).", "r²SCAN single point in our DFT code (93 atoms): 510 s on 16 vCPUs (Intel Xeon).", "r²SCAN single point in our DFT code (226 atoms): 481 s on 16 vCPUs (AMD EPYC)."]}